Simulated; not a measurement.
{"material": "amorphous Sb₂₉Ge₂₇Te₃₆Se₈", "family": "selector and phase-change alloys", "design": {"base": "Te", "second": "Se", "second_percent": 8, "third": "Ge", "third_percent": 27, "fourth": "Sb", "fourth_percent": 29}, "nominal_atomic_percent": {"Ge": 27.0, "Sb": 29.0, "Se": 8.0, "Te": 36.0}, "method": "One cell of this glass, which learned potentials quenched from the melt and DFT then relaxed. One cell's values scatter about the glass's. The melts were cooled under a load, which was chosen to bring six trial glasses near their measured densities. So fast a quench leaves more disorder than a real glass has, and the composition may really crystallise or unmix. The cells were relaxed in r²SCAN+rVV10 at one k-point, without spin, first by VASP and then more tightly by our DFT code, which moved this cell's atoms by up to 0.57 Å. The density, the neighbours, the spectrum and HSE06's levels are our DFT code's, of the cells as it left them. The moduli, the formation energy and any dielectric constant are VASP's, of the cells as VASP had left them. A cell counts as relaxed if no force is over 0.15 eV/Å. A learned potential proposes how the ions follow a strain or a field, and directions in which it slides are pinned. That can leave one cell's modulus a fifth too high. The moduli are Voigt's averages, an upper bound. Neighbours are counted within 0.4 Å of the sum of their covalent radii but not across four-membered rings, and their means are over the atoms. The mean bond length averages each kind of bond's median. The formation energy is from the elements' crystals and molecules, whose runs had their own cutoff and k-meshes, with no correction. The electrons' responses are plain r²SCAN's. The spectrum is our DFT code's, of independent electrons on a 2×2×2 mesh, with the empty bands raised by HSE06's shift. Tauc's line is fitted where α is 100,000 to 400,000 per cm. The index is at 1550 nm, from that spectrum alone. The index leaves out the defects' absorption, below the Tauc gap or under 0.25 eV in r²SCAN. A nearly gapless cell's index can be a fifth from the others'. In plain r²SCAN this cell's gap is 0.40 eV at Γ, but 0.07 eV on the spectrum's mesh, so a gap at Γ overstates its band gap.", "check_against_measurements": {"summary": "Against measurements on chalcogenide films and glasses, this method's mean error, and its root-mean-square error in a change, were: density 3% low and 4% (32 cases, and 1 with no value); Young's modulus 14% low and 20% (32 cases); index 7% high and 11% (18 cases); dielectric constant κ 4% high and 24% (8 cases, and 2 with no value); Tauc gap 22% low and 29% (27 cases). Over amorphous materials of all sorts, they were 1% high and 2% for 50 bond lengths, and 1% high and 13% for 53 coordination numbers. Between like materials the Tauc gap did no better than predicting no change. There were too few cases to judge dielectric constant κ. No formation energy or thermal conductivity was compared. The check didn't have our DFT code's relaxation, spectra and levels, so the errors with those are untested.", "properties": {"density": {"bar": "met", "least_change_taken_as_resolved": "10%"}, "Young's modulus": {"bar": "missed, with an error in a change of 20%, against a bar of 13% and 44% for predicting no change", "least_change_taken_as_resolved": "22%"}, "refractive index": {"bar": "missed, with an error in a change of 11%, against a bar of 3.5% and 22% for predicting no change", "least_change_taken_as_resolved": "13%"}, "mean bond length": {"bar": "missed, with an error in a change of 2.7% among films, against a bar of 2% and 22% for predicting no change", "least_change_taken_as_resolved": "4%"}, "mean coordination number": {"bar": "missed, with an error in a change of 13% (15% among films), against a bar of 10% and 69% for predicting no change", "least_change_taken_as_resolved": "17%"}}, "failed": {"Tauc gap, between like materials": "an error in a change of 29%, against a bar of 9% and 24% for predicting no change"}}, "atoms_in_the_cell": {"Ge": 28, "Sb": 30, "Se": 8, "Te": 37}, "density_g_per_cm3": 5.648, "youngs_modulus_gpa": null, "mean_coordination": 2.932, "mean_bond_length_angstrom": 2.747, "formation_energy_ev_per_atom": 0.036, "refractive_index": 4.972, "tauc_gap_ev": 0.414, "bulk_modulus_gpa": null, "shear_modulus_gpa": null, "hse06_gap_between_levels_at_gamma_ev": 0.566, "failures": ["It gave no response to a field. As VASP had left it, its gap in r²SCAN is under 0.25 eV, which is too narrow for a finite field."], "structure_from_the_learned_potential": {"cubic_cell_side_angstrom": 14.74, "positions_angstrom": {"Ge": [[11.379, 3.641, 9.601], [7.78, 11.029, 3.942], [0.566, 14.606, 1.014], [8.403, 10.217, 7.08], [10.983, 13.235, 6.499], [13.448, 12.9, 6.565], [9.338, 7.05, 9.637], [0.225, 8.071, 7.671], [13.618, 4.698, 12.616], [2.293, 14.061, 13.93], [9.932, 0.3, 9.795], [8.498, 0.335, 3.913], [10.893, 6.487, 6.402], [2.55, 11.67, 5.955], [3.595, 10.419, 9.304], [13.367, 11.406, 13.573], [9.314, 10.894, 13.851], [7.286, 2.456, 1.484], [13.388, 14.616, 12.659], [5.836, 12.836, 12.33], [0.88, 13.492, 3.293], [0.225, 2.385, 0.832], [7.003, 10.338, 10.41], [4.259, 2.831, 7.523], [13.179, 6.998, 9.442], [13.775, 2.26, 11.603], [9.732, 11.939, 8.235], [11.838, 7.89, 13.554]], "Sb": [[11.206, 13.401, 11.544], [2.742, 0.527, 11.555], [6.298, 0.148, 0.562], [9.238, 7.533, 2.139], [0.368, 0.134, 5.615], [4.42, 3.938, 14.062], [0.542, 3.966, 3.105], [9.773, 1.746, 2.04], [12.34, 4.99, 2.079], [3.833, 5.944, 5.287], [11.572, 11.01, 9.928], [1.243, 4.128, 8.635], [7.189, 5.804, 11.49], [0.946, 8.35, 12.77], [10.522, 3.721, 3.998], [10.977, 1.081, 7.346], [4.667, 7.615, 1.626], [14.178, 9.085, 2.008], [7.148, 7.64, 0.13], [7.213, 3.424, 9.926], [4.434, 6.361, 10.886], [4.348, 9.767, 6.754], [2.48, 13.896, 7.48], [3.847, 4.823, 2.027], [0.038, 10.62, 5.993], [5.903, 3.425, 3.566], [0.012, 6.494, 5.083], [5.095, 0.371, 6.915], [6.225, 13.889, 3.252], [4.265, 1.017, 4.198]], "Se": [[9.358, 9.399, 5.111], [10.398, 5.942, 0.459], [0.376, 13.019, 12.195], [9.4, 13.241, 13.449], [11.078, 8.308, 8.136], [13.418, 9.237, 11.84], [3.536, 3.303, 9.781], [3.745, 6.454, 13.425]], "Te": [[0.893, 10.609, 0.139], [12.466, 2.906, 0.046], [12.858, 13.85, 0.45], [0.714, 5.974, 10.878], [8.309, 5.572, 3.949], [4.658, 9.222, 11.437], [14.255, 6.737, 14.67], [4.177, 12.852, 10.104], [5.67, 8.06, 4.247], [12.976, 4.952, 7.562], [13.676, 11.657, 3.447], [7.148, 8.342, 8.431], [8.405, 1.592, 6.226], [12.31, 7.56, 4.258], [5.524, 0.85, 11.984], [0.992, 10.225, 9.263], [5.869, 4.834, 6.976], [13.361, 2.132, 3.983], [9.227, 4.638, 8.184], [3.73, 1.17, 0.884], [6.438, 11.837, 6.275], [14.704, 1.622, 9.186], [13.484, 13.187, 9.144], [11.327, 10.053, 0.609], [7.122, 10.55, 0.423], [2.192, 3.246, 5.887], [9.959, 12.903, 4.077], [7.261, 4.32, 14.345], [1.661, 8.218, 3.538], [2.788, 7.175, 7.678], [9.262, 9.355, 11.703], [3.068, 12.078, 3.413], [1.346, 2.739, 13.064], [9.274, 2.163, 11.49], [11.346, 5.691, 11.433], [4.006, 12.133, 14.219], [7.937, 13.472, 9.322]]}}, "structure_relaxed_by_dft": {"cubic_cell_side_angstrom": 14.806, "positions_angstrom": {"Ge": [[11.342, 3.802, 9.361], [7.827, 11.034, 3.992], [0.647, 14.799, 1.008], [8.53, 10.268, 7.136], [11.107, 13.316, 6.495], [13.547, 12.889, 6.522], [9.099, 7.013, 9.744], [0.186, 8.414, 8.069], [13.449, 4.624, 12.699], [2.432, 14.158, 14.104], [9.992, 0.299, 9.881], [8.587, 0.381, 4.018], [11.033, 6.8, 6.578], [2.478, 11.676, 6.003], [3.775, 10.386, 9.392], [13.49, 11.49, 13.557], [9.4, 10.878, 13.884], [7.3, 2.418, 1.571], [13.425, 14.701, 12.714], [5.926, 12.889, 12.295], [0.933, 13.562, 3.231], [0.555, 2.606, 0.766], [7.177, 10.482, 10.548], [4.144, 2.804, 7.595], [13.145, 7.158, 9.632], [13.903, 2.266, 11.734], [9.881, 12.001, 8.236], [11.937, 7.854, 13.651]], "Sb": [[11.27, 13.458, 11.598], [2.711, 0.364, 11.633], [6.453, 0.035, 0.653], [9.201, 7.633, 2.016], [0.344, 0.069, 5.571], [4.506, 3.888, 14.102], [0.138, 4.055, 3.425], [9.812, 1.722, 2.075], [12.421, 5.119, 1.96], [3.554, 5.824, 5.445], [11.739, 11.085, 9.901], [1.17, 4.256, 8.748], [7.26, 5.77, 11.425], [1.013, 8.419, 12.655], [10.58, 3.839, 3.802], [11.087, 1.071, 7.46], [4.719, 7.502, 1.628], [14.327, 9.045, 1.852], [7.131, 7.662, 0.008], [7.338, 3.382, 9.843], [4.478, 6.359, 10.903], [4.348, 9.809, 6.784], [2.302, 13.961, 7.469], [3.903, 4.717, 2.012], [14.763, 10.573, 5.851], [5.871, 3.342, 3.648], [14.713, 6.527, 5.019], [4.961, 0.35, 6.948], [6.28, 13.977, 3.397], [4.201, 0.983, 4.193]], "Se": [[9.475, 9.481, 5.154], [10.315, 5.907, 0.44], [0.281, 13.083, 12.168], [9.455, 13.248, 13.479], [11.365, 8.629, 8.172], [13.436, 9.173, 11.912], [3.414, 3.187, 9.843], [3.744, 6.414, 13.418]], "Te": [[0.964, 10.605, 14.806], [12.712, 2.879, 0.175], [13.021, 13.885, 0.426], [0.604, 5.877, 11.027], [8.119, 5.866, 4.007], [4.884, 9.16, 11.495], [14.396, 6.73, 14.7], [4.425, 12.822, 9.983], [5.987, 7.782, 4.178], [13.039, 5.191, 7.648], [13.827, 11.73, 3.335], [7.156, 8.496, 8.519], [8.534, 1.594, 6.339], [12.275, 7.583, 4.145], [5.497, 0.797, 11.967], [1.204, 10.21, 9.826], [5.678, 4.888, 7.089], [12.952, 2.488, 4.719], [9.161, 4.845, 7.994], [3.882, 1.107, 0.817], [6.538, 11.856, 6.317], [14.494, 1.831, 9.194], [13.586, 13.23, 9.102], [11.392, 10.034, 0.619], [7.147, 10.567, 0.314], [2.135, 3.291, 5.905], [9.983, 12.958, 4.112], [7.32, 4.17, 14.447], [1.652, 8.278, 3.579], [2.665, 7.316, 7.801], [9.441, 9.343, 11.752], [3.119, 12.153, 3.501], [1.498, 2.705, 12.874], [9.282, 2.183, 11.53], [11.244, 5.689, 11.445], [4.084, 12.148, 14.191], [8.037, 13.51, 9.302]]}}, "structure_as_vasp_had_left_it": {"cubic_cell_side_angstrom": 14.803, "positions_angstrom": {"Ge": [[11.357, 3.781, 9.455], [7.799, 11.006, 3.97], [0.597, 14.781, 0.988], [8.511, 10.241, 7.136], [11.088, 13.296, 6.505], [13.546, 12.947, 6.559], [9.08, 7.04, 9.778], [0.187, 8.226, 7.863], [13.505, 4.673, 12.708], [2.385, 14.15, 14.088], [9.955, 0.281, 9.905], [8.586, 0.354, 4.023], [11.054, 6.796, 6.618], [2.599, 11.747, 5.966], [3.658, 10.383, 9.255], [13.448, 11.454, 13.556], [9.351, 10.892, 13.913], [7.298, 2.453, 1.574], [13.427, 14.68, 12.688], [5.839, 12.851, 12.266], [0.898, 13.552, 3.201], [0.525, 2.585, 0.781], [7.038, 10.583, 10.589], [4.215, 2.831, 7.58], [13.183, 7.122, 9.62], [13.879, 2.271, 11.704], [9.888, 11.95, 8.247], [11.882, 7.863, 13.703]], "Sb": [[11.231, 13.444, 11.633], [2.69, 0.4, 11.637], [6.427, 0.072, 0.652], [9.175, 7.587, 2.073], [0.391, 0.091, 5.555], [4.547, 3.884, 14.025], [0.227, 4.079, 3.406], [9.805, 1.74, 2.1], [12.385, 5.071, 2.076], [3.76, 5.896, 5.349], [11.727, 11.056, 9.953], [1.197, 4.234, 8.699], [7.236, 5.796, 11.433], [0.949, 8.319, 12.831], [10.572, 3.745, 3.97], [11.063, 1.044, 7.49], [4.669, 7.513, 1.61], [14.281, 9.074, 1.957], [7.128, 7.625, 0.031], [7.326, 3.402, 9.844], [4.448, 6.362, 10.825], [4.424, 9.809, 6.694], [2.413, 14.018, 7.485], [3.83, 4.706, 1.901], [0.075, 10.66, 5.992], [5.821, 3.441, 3.595], [14.736, 6.551, 5.11], [5.081, 0.392, 6.965], [6.277, 13.978, 3.392], [4.242, 1.027, 4.222]], "Se": [[9.39, 9.396, 5.141], [10.374, 5.945, 0.455], [0.28, 13.034, 12.182], [9.41, 13.269, 13.517], [11.479, 8.682, 8.12], [13.478, 9.17, 11.925], [3.464, 3.205, 9.824], [3.782, 6.383, 13.365]], "Te": [[0.91, 10.61, 0.072], [12.687, 2.909, 0.153], [12.977, 13.893, 0.4], [0.673, 5.925, 10.99], [8.377, 5.646, 4.041], [4.65, 9.183, 11.428], [14.339, 6.691, 14.801], [4.337, 12.804, 9.918], [5.908, 7.789, 4.164], [13.044, 5.117, 7.641], [13.814, 11.688, 3.46], [7.107, 8.514, 8.538], [8.494, 1.542, 6.365], [12.279, 7.553, 4.184], [5.489, 0.774, 11.961], [1.042, 10.407, 9.312], [5.796, 4.873, 7.079], [13.225, 2.339, 4.688], [9.208, 4.835, 8.041], [3.828, 1.094, 0.842], [6.564, 11.881, 6.302], [14.561, 1.789, 9.179], [13.489, 13.317, 9.138], [11.326, 10.056, 0.659], [7.097, 10.547, 0.332], [2.188, 3.307, 5.927], [9.985, 12.921, 4.105], [7.366, 4.202, 14.435], [1.664, 8.273, 3.592], [2.751, 7.299, 7.724], [9.377, 9.418, 11.736], [3.119, 12.199, 3.428], [1.484, 2.74, 12.895], [9.284, 2.204, 11.539], [11.271, 5.746, 11.465], [4.023, 12.121, 14.158], [8.017, 13.451, 9.301]]}}, "notes_on_the_results": {"why_null": "Values of youngs_modulus_gpa, bulk_modulus_gpa and shear_modulus_gpa that aren't known to be sound are left out."}, "run_times": ["melt and quench on a learned NEP in LAMMPS, and an anneal on PET-MAD-S 1.6, 6 runs (97 to 103 atoms): 742 to 1,004 s each on 4 vCPUs (AMD EPYC, Intel Xeon).", "r²SCAN+rVV10 relaxation in our DFT code, 6 runs (97 to 103 atoms): 88 to 201 s each on 8 vCPUs (AMD EPYC).", "r²SCAN optical spectrum and HSE06 levels in our DFT code, 6 runs (97 to 103 atoms): 118 to 363 s each on 16 vCPUs (AMD EPYC, Intel Xeon)."]}